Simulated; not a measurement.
{"formula": "MgGa4Al3", "space_group": "Pmma", "property": "orbital make-up of the electronic states", "method": {"name": "r²SCAN, with Löwdin's projections of the states", "program": "our DFT code", "known_error": "In our tests on 61 crystals, our DFT code and VASP agreed within 0.05 eV on a centre and 1 point on a share nine times in ten, but another choice of orbitals often changes a share by 10 to 60% of itself, and typically moves a centre by 0.1 eV, or by 0.3 for an early metal's d and 0.7 for a metal's p."}, "notes": ["Our DFT code projects the states on free atoms' orbitals, made orthogonal by Löwdin's method, and our own script averages over energy, so counts and shares are approximate.", "A shell's centre is the mean energy of the middle 80% of its filled states, over all its element's atoms, and its marks are the means around their 10% and 90% points. Its count includes its share of the bonds, so a formally empty shell has one too.", "Energies are from the Fermi level, and states are counted down to −17 eV. A shell may have gaps between its marks, so its centre is a mean and needn't be a level. Weight in a distant band can pull a mark far out, and the centre too.", "Densities of states are of both spins, and are converged to about 5%, except beside narrow peaks and in dips. Those at the Fermi level are averaged over about 0.1 eV, so beside a steep edge they take in its tail.", "The rest of the states lies in shells that aren't named, such as most elements' outer s, or in no orbital, as between the atoms. Most metals' empty p shells aren't projected on, so their neighbours' counts and shares take in part of that weight."], "structure": {"cell": {"a": 9.437, "b": 5.932, "c": 4.884}, "sites": [["Mg", "2a", 0, 0, 0], ["Ga", "4h", 0, 0.2561, 0.5], ["Ga", "4k", 0.25, 0.2576, 0.1464], ["Al", "2b", 0, 0.5, 0], ["Al", "2e", 0.25, 0, 0.6298], ["Al", "2f", 0.25, 0.5, 0.6562]], "relaxed_in": "r²SCAN", "starting_structure": "a calculated one from the Alexandria database"}, "values": {"filled_shells": {"Ga 4s": {"electrons_per_atom": 1.2, "centre_eV": -5.71, "lower_mark_eV": -10.2, "upper_mark_eV": -1.2}, "Ga 4p": {"electrons_per_atom": 2.2, "centre_eV": -4.14, "lower_mark_eV": -8.8, "upper_mark_eV": -0.8}, "Al 3p": {"electrons_per_atom": 1.9, "centre_eV": -4.72, "lower_mark_eV": -9.5, "upper_mark_eV": -0.8}}, "states_at_the_fermi_level_per_eV_per_atom": 0.35, "mean_states_per_eV_per_atom_in_ranges_from_the_fermi_level": {"−1.5 to 0 eV": 0.34, "−0.3 to 0 eV": 0.35, "0 to 0.3 eV": 0.36, "0 to 1.5 eV": 0.38}, "shares_at_the_fermi_level_percent": {"Ga 4p": 38, "Al 3p": 24, "Ga 4s": 17, "the rest": 21}, "states_at_the_fermi_level_per_eV_per_atom_of_its_element": {"Ga 4s": 0.12, "Ga 4p": 0.26, "Al 3p": 0.22}}, "ground_state": {"method": "r²SCAN", "program": "our DFT code", "energy_above_hull_meV_per_atom": 115, "magnetic_order": "none"}, "notes_on_the_results": {"notes": ["Within 1.5 eV of the Fermi level the density of states, per eV and atom and averaged over about 0.1 eV, is highest (0.40) at +0.55 eV. Within 1.5 eV of the Fermi level it is lowest (0.31) at −0.95 eV."]}, "run_times": {"this_property": ["Our DFT code, r²SCAN single point with density of states (16 atoms, 168 k-points, 1,078-point k-mesh for the density of states): 27 s on 16 vCPUs (AMD EPYC)."]}}